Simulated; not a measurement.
{"formula": "InSb2Se4Br", "space_group": "C2/m", "property": "relaxed structure and ground state", "method": {"name": "PBE+D3", "program": "dft", "in_general": "The crystal is relaxed with density functional theory in a plane-wave PAW code, using PBE+D3, with spin. That is PBE, a GGA functional, with the D3(BJ) correction for dispersion forces. DFT starts from a learned potential's guess (PET-MAD or PET-OMat) where that lies near the starting structure, and from the starting structure too where the guess goes far. A few collinear magnetic orders are tried wherever a moment survives, and the relaxation keeps the starting symmetry unless such an order lowers it. All this is at 0 K, for perfectly ordered crystals, without zero-point energy, spin–orbit coupling or a Hubbard U."}, "structure": {"cell": {"a": 20.692, "b": 4.011, "c": 11.851, "beta": 118.46}, "sites": [["In", "4i", 0.1613, 0, 0.4349], ["Sb", "4i", 0.2044, 0, 0.0983], ["Sb", "4i", 0.4502, 0, 0.2235], ["Se", "4i", 0.0364, 0, 0.209], ["Se", "4i", 0.1781, 0, 0.8561], ["Se", "4i", 0.2851, 0, 0.6578], ["Se", "4i", 0.4016, 0, 0.9724], ["Br", "4i", 0.3991, 0, 0.4691]], "relaxed_in": "PBE+D3", "starting_structure": "a measured one from the Crystallography Open Database", "before_relaxation": {"space_group": "C2/m", "cell": {"a": 20.772, "b": 4.002, "c": 11.939, "beta": 118.14}, "sites": [["In", "4i", 0.1627, 0, 0.44], ["Sb", "4i", 0.2023, 0, 0.092], ["Sb", "4i", 0.4529, 0, 0.2226], ["Se", "4i", 0.0384, 0, 0.2147], ["Se", "4i", 0.1798, 0, 0.859], ["Se", "4i", 0.2879, 0, 0.6554], ["Se", "4i", 0.4028, 0, 0.9772], ["Br", "4i", 0.3956, 0, 0.4654]]}}, "values": {"volume_Å3_per_atom": 27.03, "density_g_per_cm3": 5.79, "formation_energy_eV_per_atom": -0.423, "band_gap_eV": 0.96, "least_direct_gap_eV": 1.06, "magnetic_order": "none"}, "measured": ["Measured at an unlisted temperature: a = 20.772 Å, b = 4.002 Å, c = 11.939 Å and β = 118.14° (Wang and Hwu, Chemistry of Materials, 2007; COD 4001461). The relaxed volume is 1.2% smaller. In the measured cell, the relaxed fractional coordinates put every atom within 0.08 Å of its measured place."], "notes_on_the_results": {"notes": ["Relaxed InSb₂Se₄Br: space group C2/m, 16 atoms in the primitive cell, 27.03 Å³ per atom, 5.79 g/cm³", "Neighbours: In has 4 Se (1 at 2.66, 1 at 2.69 and 2 at 2.76 Å) and 2 Br at 2.87 Å [InSe₄Br₂ octahedron]. Sb1 has 7 Se (5 at 2.65 to 2.99 and 2 at 3.44 Å). Sb2 has 5 Se (1 at 2.65, 2 at 2.74 and 2 at 3.10 Å) and 2 Br at 3.49 and 3.54 Å. Se1 has 1 In at 2.69 Å and 2 Sb at 2.74 Å. Se2 has 5 Sb (1 at 2.65, 2 at 2.99 and 2 at 3.10 Å). Se3 has 3 In (1 at 2.66 and 2 at 2.76 Å) and 2 Sb at 3.44 Å. Se4 has 3 Sb (1 at 2.65 and 2 at 2.79 Å). Br has 2 In at 2.87 Å (89° apart) and 2 Sb at 3.49 and 3.54 Å. The shortest In–In distance is 3.80 Å.", "The strongest bonds, judged by their lengths, form layers, and the shortest contact between those is Se–Se at 3.34 Å.", "Formation energy: −0.423 eV per atom, from fcc In (space group Fm-3m, not its usual form), rhombohedral Sb (space group R-3m), trigonal Se (space group P3_121) and solid Br₂ (space group Cmce).", "Magnetism: no moments survive from a start with parallel spins.", "Band gap (PBE+D3): 0.96 eV, indirect, from a point near k = (0.4, 0, 0.12) to a point near k = (0.6, 0, −0.5). At their nearest, the two edges' k-points lie 0.27 Å⁻¹ apart. The least direct gap is 1.06 eV, at a point near k = (0.51, 0, −0.53). Here k is in the reciprocal axes of the conventional cell."]}, "run_times": {"this_calculation": ["PBE+D3 single point (16 atoms, 24 k-points, spin-polarised): 15 s on 4 vCPUs (AMD EPYC).", "PBE+D3 relaxation (16 atoms, 24 k-points, 9 steps): 62 s on 4 vCPUs (Intel Xeon).", "PBE+D3 relaxation (16 atoms, 90 k-points, 7 steps): 25 s on 16 vCPUs (Intel Xeon).", "PBE+D3 single point with band energies (16 atoms, 24 k-points, bands at 59 k-points): 7 s on 16 vCPUs (AMD EPYC).", "PBE+D3 single point with band energies, 3 runs (16 atoms, 24 k-points): from 13 s (bands at 33 k-points) to 52 s (bands at 48 k-points) on 4 vCPUs, summing to 98 s.", "s-dftd3, D3 dispersion energies at several volumes (16 atoms): 1 s on 4 vCPUs (AMD EPYC).", "Together these used 20 vCPU-minutes."]}}